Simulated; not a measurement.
{"formula": "LiCr5Se8", "space_group": "Cm", "property": "relaxed structure and formation energy", "method": {"name": "r²SCAN", "program": "dft", "known_error": "On compounds other than oxides and halides in our tests, it missed measured formation enthalpies by 0.06 eV per atom and volumes by 1.6% on average. Its competing phases and elements may have used any of our builds. Put on one zero, their energies agreed within 0.13 meV per atom in nine of ten, but about one magnetic run in fifty ended in another state."}, "notes": ["A learned potential took the relaxation's first steps, and DFT finished it. No distortion of lower symmetry was looked for, except any that an order of spins or orbitals brings, so the crystal may be unstable against one.", "The hull is built from a list of measured and predicted phases of these elements, in the same method. Most of those were relaxed by a learned potential and then loosely by DFT, which in a few left the potential's cell as it was.", "In our tests the cohesive energies of 22 transition metals missed by 0.4 eV per atom on average, and a compound carries its elements' errors in proportion.", "A label such as Cr1 counts that element's sites, in the structure's order.", "The formation energy is relative to bcc Li, antiferromagnetic bcc Cr and trigonal Se.", "r²SCAN can choose the wrong magnetic order, or give one to a crystal that really has none."], "caution": "Some of these results are doubtful; see the notes after them.", "values": {"formation_energy_eV_per_atom": -0.89, "energy_above_hull_meV_per_atom": 25, "cohesive_energy_eV_per_atom": 3.69, "band_gap_eV": 0.63, "gap_is_direct": false, "least_direct_gap_eV": 0.75, "density_g_per_cm3": 4.82, "volume_Å3_per_atom": 22.12, "magnetic_order": "ferromagnetic", "kind_of_order_is_decided_in_this_method": false, "net_moment_μB_per_formula_unit": 15.0, "dimensions_of_bonding": 3, "is_polar": true, "nearest_neighbours_Å": {"Cr–Se": 2.47, "Li–Se": 2.67}, "neighbours": {"Li": "5 Se (2 at 2.67, 2 at 2.68 and 1 at 2.82 Å) and 1 Cr at 2.99 Å", "Cr1": "6 Se at 2.49 to 2.65 Å and 1 Li at 2.99 Å [CrSe₆ octahedron, angles 85 to 96°]", "Cr2, Cr4 and Cr5": "6 Se at 2.47 to 2.68 Å [CrSe₆ octahedron, angles 85 to 97°]", "Cr3": "6 Se (3 at 2.51, 2 at 2.52 and 1 at 2.59 Å) [CrSe₆ octahedron, angles 87 to 93°]", "Se1": "5 Cr (1 at 2.60, 2 at 2.66 and 2 at 2.68 Å) and 1 Li at 2.82 Å", "Se2 and Se3": "3 Cr at 2.47 to 2.51 Å", "Se4": "3 Cr (2 at 2.51 and 1 at 2.59 Å) and 2 Li at 2.68 Å", "Se5": "3 Cr (2 at 2.50 and 1 at 2.51 Å) and 2 Li at 2.67 Å", "Se6": "5 Cr (1 at 2.60, 2 at 2.63 and 2 at 2.65 Å)", "Se7 and Se8": "4 Cr at 2.49 to 2.59 Å"}, "shortest_distances_of_other_pairs_Å": {"Cr–Cr": 3.12, "Li–Li": 3.65}, "lowest_mixture_of_other_formulas": [{"formula": "Cr2Se3", "space_group": "R-3", "share_of_atoms": 0.714, "formation_energy_eV_per_atom": -0.834, "structure_is_from": "the Materials Project"}, {"formula": "LiCrSe2", "space_group": "P-3m1", "share_of_atoms": 0.286, "formation_energy_eV_per_atom": -1.118, "structure_is_by_analogy": true}], "energy_above_that_mixture_meV_per_atom": 25}, "structure": {"cell": {"a": 19.112, "b": 3.648, "c": 9.212, "beta": 105.38}, "sites": [["Li", "2a", 0, 0, 0], ["Cr", "2a", 0.0394, 0, 0.3369], ["Cr", "2a", 0.0847, 0, 0.6882], ["Cr", "2a", 0.3781, 0, 0.3548], ["Cr", "2a", 0.6764, 0, 0.0186], ["Cr", "2a", 0.7226, 0, 0.3786], ["Se", "2a", 0.1408, 0, 0.197], ["Se", "2a", 0.2081, 0, 0.864], ["Se", "2a", 0.2954, 0, 0.5262], ["Se", "2a", 0.465, 0, 0.1817], ["Se", "2a", 0.5508, 0, 0.843], ["Se", "2a", 0.6194, 0, 0.5142], ["Se", "2a", 0.8025, 0, 0.2032], ["Se", "2a", 0.9559, 0, 0.5034]], "relaxed_in": "r²SCAN", "before_relaxation": {"source": "a calculated one from the Alexandria database", "space_group": "Cm", "cell": {"a": 19.174, "b": 3.662, "c": 9.184, "beta": 105.3}, "sites": [["Li", "2a", 0, 0, 0], ["Cr", "2a", 0.0351, 0, 0.3329], ["Cr", "2a", 0.0803, 0, 0.6828], ["Cr", "2a", 0.3739, 0, 0.3507], ["Cr", "2a", 0.6727, 0, 0.0148], ["Cr", "2a", 0.7186, 0, 0.3746], ["Se", "2a", 0.1371, 0, 0.1936], ["Se", "2a", 0.2037, 0, 0.8595], ["Se", "2a", 0.2909, 0, 0.522], ["Se", "2a", 0.4611, 0, 0.1779], ["Se", "2a", 0.5471, 0, 0.8386], ["Se", "2a", 0.6154, 0, 0.5097], ["Se", "2a", 0.7986, 0, 0.198], ["Se", "2a", 0.9513, 0, 0.5001]]}}, "notes_on_the_results": {"notes": ["Through its 5 Se, Li shares a face with 1 Cr, edges with 2 Li and 3 Cr, and corners with 8 Cr. Through its 6 Se, each Cr shares faces with 0 to 1 Li and 0 to 1 Cr, edges with 0 to 2 Li and 4 to 6 Cr, and corners with 0 to 2 Li and 4 to 6 Cr (Cr–Se–Cr 130 to 133°).", "Another structure of this formula, one built by analogy with a form of KCr₅Se₈, in space group C2/m, lies 18 meV per atom above the crystal.", "The relaxed crystal is itself among the listed phases, one from Alexandria.", "The magnetic order is undecided, since the lowest states are too close to rank with confidence.", "The gap depends on the order: in r²SCAN and on the same k-points, another state, with opposed spins and no net moment, has a gap that is 0.28 eV wider.", "The band gap is indirect, from a point near k = (0.55, 0, 0.27) to a point near k = (0.09, 0.38, 0.46). Both edges of the gap belong to the majority spin. The least direct gap within one spin lies at a point near k = (0, 0.14, 0). Here k is in the reciprocal axes of the conventional cell.", "Without a U, the gap in r²SCAN of a compound with moments on an open d shell can be several times too narrow."]}, "run_times": {"relaxation_and_ground_state": ["The learned potential PET-OMat, first guess at the structure, which DFT may not use (14 atoms): 9 s on 4 vCPUs (Intel Xeon).", "r²SCAN single point, 2 runs (14 atoms, spin-polarised): 55 s (40 k-points) and 78 s (160 k-points) on 4 vCPUs.", "r²SCAN single point (14 atoms, 144 k-points, spin-polarised): 19 s on 16 vCPUs (AMD EPYC 9R45).", "r²SCAN single point (28 atoms, 72 k-points, spin-polarised): 4 s on one H100 GPU.", "r²SCAN relaxation, 2 runs (spin-polarised): 33 s (14 atoms, 80 k-points, 6 steps) and 43 s (28 atoms, 36 k-points, 5 steps) on 16 vCPUs.", "r²SCAN single point (14 atoms, 80 k-points, light settings): 29 s on 4 vCPUs (Intel Xeon).", "r²SCAN single point, 45 runs (spin-polarised): from 10 s (14 atoms, 80 k-points, light settings) to 69 s (28 atoms, 40 k-points, light settings) on 16 vCPUs, summing to 20 min.", "r²SCAN relaxation (14 atoms, 80 k-points, spin-polarised, 5 steps): 39 s on 16 vCPUs (Intel Xeon).", "r²SCAN single point with band energies, 3 runs (14 atoms, 144 k-points, spin-polarised): from 44 s (bands at 60 k-points) to 80 s (bands at 148 k-points) on 16 vCPUs (Intel Xeon), summing to 3.0 min.", "Together these used 6.8 vCPU-hours and 4 s of an H100."]}}